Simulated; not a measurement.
{"formula": "CoGa2O4", "space_group": "Imma", "property": "the electronic and static permittivities, Born charges and optical vibrations at Γ", "method": {"name": "the dielectric response, starting from the crystal as relaxed in r²SCAN0", "program": "our DFT code", "run_in": "r²SCAN, with HSE06's ε∞", "as_run": ["A magnet's response isn't set up here in r²SCAN0, so the crystal was relaxed again in r²SCAN. Its cell is then 1.7% larger, and its gap on the k-mesh is 0.84 eV."], "in_general": "Perturbation theory gives the electronic permittivity and, except in most magnets, the Born charges. Where it can't take the ground state's functional, another stands in. Harmonic vibrations give the ions' part. Against measurements, r²SCAN's electronic permittivity was typically 5% off (HSE06's 2%), at worst 31% high or 66% low, and the top frequency 3%. Across 120 crystals, r²SCAN's static permittivity was typically 4% off below 20, and 21% above. Our DFT code gives the electrons' response and force constants. A repeat uses VASP. Our own scripts take slopes where runs give only forces or Berry phases, impose symmetry and sum rules, find the modes, and apply Gonze and Lee's formulas.", "caveats": ["Our DFT code calculated the vibrations at Γ and the Born charges in r²SCAN, from the forces and the Berry phases with atoms moved, for the relaxed crystal, in its magnetic order. Perturbation theory here doesn't take that functional with spin, so the electronic permittivity is HSE06's, on the same structure. In our tests HSE06's electronic permittivity was 5% below the measured one in MnO, and 7 to 25% below PBEsol+U's in four oxides.", "The real crystal is a cubic spinel with somewhat over half its Co on octahedral sites, mixed with Ga, and the rest on tetrahedral ones. This is an ordered model with all of it on octahedral sites, in Imma, whose a and b axes lie at 45° to the cube's."]}, "notes": ["A magnet's response isn't set up here in r²SCAN0, so the crystal was relaxed again in r²SCAN. Its cell is then 1.7% larger, and its gap on the k-mesh is 0.84 eV.", "Our DFT code calculated the vibrations at Γ and the Born charges in r²SCAN, from the forces and the Berry phases with atoms moved, for the relaxed crystal, in its magnetic order. Perturbation theory here doesn't take that functional with spin, so the electronic permittivity is HSE06's, on the same structure. In our tests HSE06's electronic permittivity was 5% below the measured one in MnO, and 7 to 25% below PBEsol+U's in four oxides."], "structure": {"cell": {"a": 5.754, "b": 5.887, "c": 8.296}, "sites": [["Co", "4c", 0.25, 0.25, 0.25], ["Ga", "4a", 0, 0, 0], ["Ga", "4e", 0, 0.25, 0.6344], ["O", "8h", 0, 0.0039, 0.2348], ["O", "8i", 0.2349, 0.25, 0.9975]], "relaxed_in": "r²SCAN0", "starting_structure": "a calculated one from the Alexandria database"}, "values": {"electronic_permittivity": "3.9 (in HSE06, on the structure from r²SCAN)", "static_permittivity": 10.4, "refractive_index": "1.975 (in HSE06, on the structure from r²SCAN)", "birefringence": "0.022 (in HSE06, on the structure from r²SCAN)", "lowest_optical_vibration_at_Γ_in_cm⁻¹": "140 (in r²SCAN)", "highest_vibration_at_Γ_without_the_longitudinal_shift_in_cm⁻¹": "709 (in r²SCAN)", "highest_vibration_at_Γ_with_the_longitudinal_shift_in_cm⁻¹": 716}, "notes_on_the_results": {"notes": ["Electronic permittivity ε∞, with the ions held: 3.87 along a, 3.96 along b and 3.88 along c, with a mean of 3.90. Well below the gap and above the vibrations, the mean gives a refractive index of 1.975, and the birefringence is 0.022.", "Born charges in e, as means over directions: Co +2.07 (principal values +1.78, +2.20 and +2.24), Ga1 +3.26, Ga2 +3.07, O1 −2.08 (principal values −2.50, −1.92 and −1.81), O2 −2.12 (principal values −2.63, −1.96 and −1.78).", "Static permittivity, with the ions free and the cell held: 11.2 along a, 10.6 along b and 9.39 along c, with a mean of 10.4. Of the 6.51 that the ions add to the mean, 1.50 comes from the vibration at 372 cm⁻¹ (kinetic energy 63% O and 33% Co), 1.44 from that at 386 cm⁻¹ (62% O and 37% Ga) and 1.23 from that at 397 cm⁻¹ (71% O, 17% Co and 12% Ga). The lowest vibration that adds 0.1 or more is at 174 cm⁻¹ (44% Co, 44% Ga and 12% O), and adds 0.11. The polar vibrations' mean frequency, weighted by what each adds and taken over inverse squares, is 336 cm⁻¹. That leaves out those under 150 cm⁻¹, which together add only 0.06.", "Optical vibrations at Γ, without the longitudinal shift, run from 140 to 709 cm⁻¹, and number 39. The lowest one's kinetic energy is 71% Co and 22% Ga, and the highest one's 100% O. With the field that a long polar wave brings, the highest frequency in any direction is 716 cm⁻¹, and that vibration's kinetic energy is 81% O and 15% Ga.", "For comparison, the crystal was relaxed again and calculated wholly in PBEsol, with a U of 3.32 eV on Co. Its volume there is 0.4% larger. That gives a mean electronic permittivity of 4.69 and a static one of 11.4, with the lowest vibration at 136 cm⁻¹."]}, "run_times": {"this_calculation": ["Our DFT code, r²SCAN single point (28 atoms, 36 k-points, spin-polarised): 36 s on 4 vCPUs (AMD EPYC).", "Our DFT code, r²SCAN single point, 2 runs (28 atoms, spin-polarised): 32 s (150 k-points) and 39 s (192 k-points) on 16 vCPUs (AMD EPYC).", "Our DFT code, r²SCAN relaxation (28 atoms, 72 k-points, spin-polarised, 7 steps): 82 s on 16 vCPUs (AMD EPYC).", "Our DFT code, r²SCAN single point with band energies, 2 runs (28 atoms, 150 k-points, spin-polarised): 47 s (bands at 107 k-points) and 70 s (bands at 4 k-points) on 16 vCPUs.", "Our DFT code, r²SCAN finite-difference Γ-point phonons with their ground state (28 atoms, 90 k-points, spin-polarised): 27 min on 16 vCPUs (AMD EPYC).", "Our DFT code, r²SCAN single point with Berry-phase polarisation, 16 runs (28 atoms, 245 k-points, spin-polarised): 3.4 to 16 min each on 16 vCPUs, summing to 2.0 h.", "Our DFT code, HSE06 single point (28 atoms, 36 k-points, spin-polarised): 4.8 min on 16 vCPUs (AMD EPYC).", "Our DFT code, HSE06 DFPT permittivity and Born charges with their ground state (28 atoms, 36 k-points, spin-polarised): 28 min on 32 vCPUs (AMD EPYC).", "Our DFT code, PBEsol+U single point, 2 runs (28 atoms, 36 k-points, spin-polarised): 20 to 24 s each on 4 vCPUs (AMD EPYC).", "Our DFT code, PBEsol+U single point (28 atoms, 150 k-points, spin-polarised): 19 s on 16 vCPUs (AMD EPYC).", "Our DFT code, PBEsol+U search for the lowest filling of the orbitals (28 atoms, 8 k-points, spin-polarised, light settings): 55 s on 4 vCPUs (AMD EPYC).", "Our DFT code, PBEsol+U relaxation (28 atoms, 36 k-points, spin-polarised, 5 steps): 34 s on 16 vCPUs (AMD EPYC).", "Our DFT code, PBEsol+U single point with band energies, 2 runs (28 atoms, 150 k-points, spin-polarised): 17 s (bands at 4 k-points) and 27 s (bands at 72 k-points) on 16 vCPUs (AMD EPYC).", "Our DFT code, PBEsol+U DFPT Γ-point phonons, permittivity and Born charges with their ground state (28 atoms, 90 k-points, 360-point k-mesh for the field's response in a reduced basis, spin-polarised): 46 min on 16 vCPUs (AMD EPYC).", "Together these used 69 vCPU-hours."]}}